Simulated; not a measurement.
{"formula": "Tm2Te5O13", "space_group": "P-1", "property": "effective masses", "method": {"name": "r²SCAN+rVV10 without spin–orbit coupling or phonons, as the bare bands' conductivity masses, averaged over each edge's carriers at 300 K", "program": "Our DFT code and BoltzTraP2 26.3.1", "known_error": "We have no test with 4f electrons in the core, and in our tests against HSE06 with spin–orbit coupling, r²SCAN's mean masses were 8% off for the electrons of 12 semiconductors and 13% off for the holes of nine, which were mostly too light."}, "notes": ["A carrier's mass is the harmonic mean over directions.", "The distance to the next band is the least at one k-point, among the states within 0.1 eV of the edge.", "Spin–orbit coupling on its heavy atoms can change the masses markedly.", "Real 4f levels, which are left out, can lie within the gap, and then take the place of a band edge.", "Coordinates of k are in the reciprocal axes of the conventional cell.", "The remaining notes are on the crystal's structure and ground state.", "Tm is calculated as trivalent, with its 4f electrons held in the core, so their moment and levels are left out. Its PAW file is pslibrary's, regenerated with an added f projector that was set by agreement with VASP.", "Tm's empty 4f level may really lie below the conduction band, and narrow the gap.", "The gap in r²SCAN+rVV10 is usually too narrow, unless a real 4f level lies inside it.", "The ground state's values with spin–orbit coupling are our DFT code's without it, plus the changes that VASP finds in r²SCAN, since our DFT code can't add it with our PAW files that hold 4f electrons in the core."], "structure": {"cell": {"a": 6.841, "b": 8.54, "c": 10.423, "alpha": 88.52, "beta": 86.6, "gamma": 74.87}, "sites": [["Tm", "2i", 0.0011, 0.2631, 0.2625], ["Tm", "2i", 0.4484, 0.4698, 0.3195], ["Te", "2i", 0.1272, 0.3481, 0.6048], ["Te", "2i", 0.1579, 0.8053, 0.1358], ["Te", "2i", 0.2724, 0.3962, 0.981], ["Te", "2i", 0.2915, 0.8803, 0.4704], ["Te", "2i", 0.4357, 0.9051, 0.8029], ["O", "2i", 0.0421, 0.3511, 0.065], ["O", "2i", 0.0579, 0.82, 0.5354], ["O", "2i", 0.0638, 0.2682, 0.7803], ["O", "2i", 0.0649, 0.0179, 0.1939], ["O", "2i", 0.1261, 0.4915, 0.3962], ["O", "2i", 0.2347, 0.4993, 0.6841], ["O", "2i", 0.3119, 0.7351, 0.7901], ["O", "2i", 0.3288, 0.2259, 0.2783], ["O", "2i", 0.3357, 0.7379, 0.2692], ["O", "2i", 0.337, 0.5132, 0.1156], ["O", "2i", 0.3442, 0.9851, 0.6232], ["O", "2i", 0.4592, 0.1919, 0.0172], ["O", "2i", 0.4675, 0.6715, 0.4984]], "relaxed_in": "r²SCAN+rVV10", "starting_structure": "a measured one from the Crystallography Open Database"}, "values": {"electron_mass_mₑ": 1.3, "electron_masses_by_direction_mₑ": {"at 14° from [01−1]": 0.86, "at 16° from [110]": 1.4, "at 26° from [1−10]": 1.9}, "electron_mass_within_layers_mₑ": 1.5, "electron_density_of_states_mass_mₑ": 1.3, "effective_density_of_conduction_states_at_300_K_per_cm3": 3.6e+19, "conduction_bottom_at": "zone-boundary point k = (0, 0.5, 0.5)", "distance_to_the_next_conduction_band_eV": 0.19, "hole_mass_mₑ": 2.3, "hole_masses_by_direction_mₑ": {"at 9° from [101]": 1.2, "at 9° from the normal to the ac plane": 3.8, "at 23° from [10−1]": 5.6}, "hole_mass_within_layers_mₑ": 2.9, "hole_density_of_states_mass_mₑ": 3.5, "effective_density_of_valence_states_at_300_K_per_cm3": 1.7e+20, "valence_top_at": "zone-boundary point k = (0.5, 0, 0)", "distance_to_the_next_valence_band_eV": 0.1}, "ground_state": {"method": "r²SCAN+rVV10", "program": "our DFT code", "energy_above_hull_meV_per_atom": 3, "magnetic_order_without_4f_moments": "none"}, "run_times": {"this_property": ["Our DFT code, r²SCAN+rVV10 single point with band energies, 6 runs (40 atoms, 18 k-points): from 12 s (bands at 1 k-point) to 2.5 min (bands at 320 k-points) on 16 vCPUs (AMD EPYC), summing to 7.8 min.", "BoltzTraP2, band interpolation and Boltzmann transport (40 atoms, 7 bands, 570 irreducible k-points): 7 s on 4 vCPUs (AMD EPYC).", "Together these used 2.1 vCPU-hours."]}}